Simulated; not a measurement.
{"formula": "Gd3ScO6", "space_group": "Cmc2_1", "property": "Raman spectrum", "method": {"name": "harmonic modes at Γ, from force constants by displacements in r²SCAN, and Born charges and Raman tensors by perturbation theory in PBEsol, with Placzek's formula for a powder's areas at 532 nm and 300 K, off resonance", "program": "The DFT code, with our own scripts for the modes, their symmetries and their areas", "known_error": "In our tests on 11 magnets with a gap, ten of them with a U, half of 62 measured Raman lines were met within 1.2%, and nine in ten within 3.8%."}, "notes": ["Strongest means of largest area. Widths aren't calculated, and a narrow line may stand taller.", "At third order the DFT code takes a magnet only in a GGA without a U, whose gap is usually far too narrow, and the response may then be several times too large. So the lines' areas, the permittivity and any longitudinal frequency are unsettled, and nothing that rests on them counts as a value.", "Only a few kinds of bond are examined in naming a mode's motion, so it may also stretch others.", "Scattering by magnons is left out.", "The remaining notes are on the crystal's structure and ground state.", "The gap in r²SCAN is typically 20 to 30% too narrow, by our tests.", "r²SCAN can choose the wrong magnetic order, or give one to a crystal that really has none."], "caution": "Some of these results are doubtful; see the notes after them.", "values": {"lines_allowed_by_symmetry": 57, "strongest_line_cm-1": null, "strongest_line_percent_of_area": null, "strongest_line_efficiency_1e-9_per_cm_per_sr": null, "total_efficiency_1e-9_per_cm_per_sr": null, "lines": [{"frequency_cm-1": 75, "symmetry": "A2", "area_percent_of_strongest": null, "kinetic_energy_and_motion": "Gd 84%"}, {"frequency_cm-1": 86, "symmetry": "A1", "area_percent_of_strongest": null, "kinetic_energy_and_motion": "Gd 63%, Sc 19%, O 18%"}, {"frequency_cm-1": 90, "symmetry": "B1", "area_percent_of_strongest": null, "kinetic_energy_and_motion": "Gd 94%"}, {"frequency_cm-1": 97, "symmetry": "A2", "area_percent_of_strongest": null, "kinetic_energy_and_motion": "Gd 92%"}, {"frequency_cm-1": 101, "symmetry": "B2", "area_percent_of_strongest": null, "kinetic_energy_and_motion": "Gd 92%"}, {"frequency_cm-1": 104, "symmetry": "A1", "area_percent_of_strongest": null, "kinetic_energy_and_motion": "Gd 81%"}, {"frequency_cm-1": 119, "symmetry": "B2", "area_percent_of_strongest": null, "kinetic_energy_and_motion": "Gd 91%"}, {"frequency_cm-1": 119, "symmetry": "B1", "area_percent_of_strongest": null, "kinetic_energy_and_motion": "Gd 88%"}, {"frequency_cm-1": 122, "symmetry": "A1", "area_percent_of_strongest": null, "kinetic_energy_and_motion": "Gd 98%"}, {"frequency_cm-1": 130, "symmetry": "A2", "area_percent_of_strongest": null, "kinetic_energy_and_motion": "Gd 89%"}, {"frequency_cm-1": 144, "symmetry": "A2", "area_percent_of_strongest": null, "kinetic_energy_and_motion": "Gd 93%"}, {"frequency_cm-1": 161, "symmetry": "B2", "area_percent_of_strongest": null, "kinetic_energy_and_motion": "Gd 77%"}, {"frequency_cm-1": 164, "symmetry": "B1", "area_percent_of_strongest": null, "kinetic_energy_and_motion": "Gd 62%, O 34%"}, {"frequency_cm-1": 173, "symmetry": "B2", "area_percent_of_strongest": null, "kinetic_energy_and_motion": "Gd 95%"}, {"frequency_cm-1": 175, "symmetry": "A1", "area_percent_of_strongest": null, "kinetic_energy_and_motion": "O 48%, Gd 30%, Sc 22%"}, {"frequency_cm-1": 203, "symmetry": "A2", "area_percent_of_strongest": null, "kinetic_energy_and_motion": "O 76%, Sc 18%"}, {"frequency_cm-1": 203, "symmetry": "B2", "area_percent_of_strongest": null, "kinetic_energy_and_motion": "O 38%, Sc 35%, Gd 27%"}, {"frequency_cm-1": 206, "symmetry": "A1", "area_percent_of_strongest": null, "kinetic_energy_and_motion": "Gd 54%, O 40%"}, {"frequency_cm-1": 213, "symmetry": "B1", "area_percent_of_strongest": null, "kinetic_energy_and_motion": "Gd 43%, Sc 32%, O 25%"}, {"frequency_cm-1": 217, "symmetry": "A2", "area_percent_of_strongest": null, "kinetic_energy_and_motion": "O 50%, Sc 34%, Gd 16%"}, {"frequency_cm-1": 217, "symmetry": "A1", "area_percent_of_strongest": null, "kinetic_energy_and_motion": "Gd 67%, O 33%"}, {"frequency_cm-1": 238, "symmetry": "B1", "area_percent_of_strongest": null, "kinetic_energy_and_motion": "O 78%, Gd 17%"}, {"frequency_cm-1": 256, "symmetry": "A2", "area_percent_of_strongest": null, "kinetic_energy_and_motion": "O 86%"}, {"frequency_cm-1": 261, "symmetry": "B2", "area_percent_of_strongest": null, "kinetic_energy_and_motion": "O 57%, Sc 27%, Gd 16%"}, {"frequency_cm-1": 279, "symmetry": "A1", "area_percent_of_strongest": null, "kinetic_energy_and_motion": "O 85%"}, {"frequency_cm-1": 287, "symmetry": "B1", "area_percent_of_strongest": null, "kinetic_energy_and_motion": "O 82%"}, {"frequency_cm-1": 292, "symmetry": "B1", "area_percent_of_strongest": null, "kinetic_energy_and_motion": "O 96%"}, {"frequency_cm-1": 293, "symmetry": "A1", "area_percent_of_strongest": null, "kinetic_energy_and_motion": "O 91%"}, {"frequency_cm-1": 309, "symmetry": "A1", "area_percent_of_strongest": null, "kinetic_energy_and_motion": "Sc 52%, O 44%"}, {"frequency_cm-1": 310, "symmetry": "A2", "area_percent_of_strongest": null, "kinetic_energy_and_motion": "O 97%"}, {"frequency_cm-1": 317, "symmetry": "B2", "area_percent_of_strongest": null, "kinetic_energy_and_motion": "O 86%"}, {"frequency_cm-1": 324, "symmetry": "B2", "area_percent_of_strongest": null, "kinetic_energy_and_motion": "O 61%, Sc 31%"}, {"frequency_cm-1": 333, "symmetry": "A1", "area_percent_of_strongest": null, "kinetic_energy_and_motion": "O 75%, Sc 21%"}, {"frequency_cm-1": 338, "symmetry": "B1", "area_percent_of_strongest": null, "kinetic_energy_and_motion": "O 93%"}, {"frequency_cm-1": 355, "symmetry": "A2", "area_percent_of_strongest": null, "kinetic_energy_and_motion": "O 96%"}, {"frequency_cm-1": 357, "symmetry": "B1", "area_percent_of_strongest": null, "kinetic_energy_and_motion": "O 96%"}, {"frequency_cm-1": 369, "symmetry": "A2", "area_percent_of_strongest": null, "kinetic_energy_and_motion": "O 94%"}, {"frequency_cm-1": 385, "symmetry": "B1", "area_percent_of_strongest": null, "kinetic_energy_and_motion": "O 98%"}, {"frequency_cm-1": 396, "symmetry": "A1", "area_percent_of_strongest": null, "kinetic_energy_and_motion": "O 96%"}, {"frequency_cm-1": 400, "symmetry": "A2", "area_percent_of_strongest": null, "kinetic_energy_and_motion": "O 96%"}, {"frequency_cm-1": 404, "symmetry": "B2", "area_percent_of_strongest": null, "kinetic_energy_and_motion": "O 87%"}, {"frequency_cm-1": 406, "symmetry": "A1", "area_percent_of_strongest": null, "kinetic_energy_and_motion": "O 86%"}, {"frequency_cm-1": 415, "symmetry": "B2", "area_percent_of_strongest": null, "kinetic_energy_and_motion": "O 78%, Sc 21%"}, {"frequency_cm-1": 431, "symmetry": "B2", "area_percent_of_strongest": null, "kinetic_energy_and_motion": "O 81%, Sc 16%"}, {"frequency_cm-1": 431, "symmetry": "A1", "area_percent_of_strongest": null, "kinetic_energy_and_motion": "O 76%, Sc 22%"}, {"frequency_cm-1": 451, "symmetry": "B2", "area_percent_of_strongest": null, "kinetic_energy_and_motion": "O 99%"}, {"frequency_cm-1": 489, "symmetry": "A1", "area_percent_of_strongest": null, "kinetic_energy_and_motion": "O 94%"}, {"frequency_cm-1": 491, "symmetry": "B1", "area_percent_of_strongest": null, "kinetic_energy_and_motion": "O 74%, Sc 26%; stretches Sc–O"}, {"frequency_cm-1": 502, "symmetry": "B2", "area_percent_of_strongest": null, "kinetic_energy_and_motion": "O 94%"}, {"frequency_cm-1": 511, "symmetry": "A2", "area_percent_of_strongest": null, "kinetic_energy_and_motion": "O 93%"}, {"frequency_cm-1": 530, "symmetry": "B2", "area_percent_of_strongest": null, "kinetic_energy_and_motion": "O 90%"}, {"frequency_cm-1": 554, "symmetry": "A1", "area_percent_of_strongest": null, "kinetic_energy_and_motion": "O 94%"}, {"frequency_cm-1": 557, "symmetry": "B1", "area_percent_of_strongest": null, "kinetic_energy_and_motion": "O 96%"}, {"frequency_cm-1": 590, "symmetry": "A2", "area_percent_of_strongest": null, "kinetic_energy_and_motion": "O 83%, Sc 16%; stretches Sc–O"}, {"frequency_cm-1": 591, "symmetry": "B2", "area_percent_of_strongest": null, "kinetic_energy_and_motion": "O 99%"}, {"frequency_cm-1": 621, "symmetry": "A1", "area_percent_of_strongest": null, "kinetic_energy_and_motion": "O 90%; stretches Sc–O"}, {"frequency_cm-1": 642, "symmetry": "B2", "area_percent_of_strongest": null, "kinetic_energy_and_motion": "O 95%; stretches Sc–O"}], "optical_modes_by_where_symmetry_allows_them": {"Raman": "13A2", "Raman and infrared": "16A1 + 12B1 + 16B2"}, "mean_electronic_permittivity_in_PBEsol": null}, "structure": {"cell": {"a": 9.063, "b": 11.091, "c": 5.597}, "sites": [["Gd", "4a", 0, 0.1033, 0], ["Gd", "8b", 0.1993, 0.3877, 0.0514], ["Sc", "4a", 0, 0.3392, 0.5671], ["O", "4a", 0, 0.2777, 0.2264], ["O", "4a", 0, 0.4827, 0.8234], ["O", "8b", 0.1548, 0.25, 0.7412], ["O", "8b", 0.1599, 0.0135, 0.2743]], "relaxed_in": "r²SCAN", "starting_structure": "a calculated one from the Open Quantum Materials Database"}, "ground_state": {"method": "r²SCAN", "program": "dft", "energy_above_hull_meV_per_atom": 58, "magnetic_order": "antiferromagnetic", "kind_of_order_is_decided_in_this_method": false}, "notes_on_the_results": {"notes": ["By the unsettled areas, the line of largest area, at 621 cm⁻¹ and of symmetry A1, has an efficiency of 60.4 × 10⁻⁹ per cm and steradian, and 8% of the area of all the transverse lines. Together, they have 711 × 10⁻⁹ per cm and steradian.", "The line at 293 cm⁻¹ is 97% as strong as the strongest, so a small error could make them change places.", "In the vibration at 621 cm⁻¹, with the largest move of an atom taken as 0.1 Å, the first-order changes of length include −0.02 to +0.12 Å for Sc–O (1.97 to 2.14 Å long, and changing most at 1.97) and −0.09 to +0.02 Å for Gd–O (2.27 to 2.59 Å long, and changing most at 2.31).", "For the three strongest lines by the unsettled areas, the sites with at least 15% of the kinetic energy are: O3 (59%) and O1 (25%) in the A1 line at 621 cm⁻¹; O2 (41%) and O1 (36%) in the A1 line at 293 cm⁻¹; O4 (73%) and O3 (20%) in the A2 line at 511 cm⁻¹. An element's sites are numbered in the structure's order.", "Polar modes are given at their transverse frequencies, with only the Raman area that is scattered within about 15 cm⁻¹ of those. Their longitudinal and oblique waves scatter at other frequencies, up to 671 cm⁻¹, and are left out of the lines, the total and the shares.", "A separate calculation of its harmonic spectrum, by frozen waves, found no imaginary mode at its own wavevectors.", "The remaining notes are on the crystal's structure and ground state.", "The crystal lies 58 meV per atom above another structure of this formula, one built by analogy with a form of Ho₃ScO₆, in space group R-3.", "The magnetic order is undecided, since the lowest states are too close to rank with confidence.", "The gap depends on the order: in r²SCAN and on the same k-points, another state, with a net moment of 7.0 μB per formula unit, has a gap that is 0.08 eV narrower."]}, "run_times": {"this_property": ["r²SCAN finite-difference Γ-point phonons with their ground state (20 atoms, 36 k-points, spin-polarised): 11 min on 16 vCPUs (AMD EPYC).", "PBEsol single point (20 atoms, 36 k-points, spin-polarised): 39 s on 4 vCPUs (Intel Xeon).", "PBEsol single point (20 atoms, 128 k-points, spin-polarised): 27 s on 16 vCPUs (Intel Xeon).", "PBEsol DFPT Raman tensors and χ⁽²⁾ with their ground state (20 atoms, 3×3×3 k-mesh, 96-point k-mesh for the field's response in a reduced basis, spin-polarised): 31 min on 16 vCPUs (Intel Xeon).", "PBEsol single point (20 atoms, 36 k-points, spin-polarised): 18 s on 4 vCPUs (AMD EPYC 9R45).", "PBEsol DFPT permittivity and Born charges with their ground state (20 atoms, 36 k-points, further k-points of its own for the field's response, spin-polarised): 85 s on 16 vCPUs (Intel Xeon).", "PBEsol single point with band energies, 3 runs (20 atoms, 128 k-points, spin-polarised): from 30 s (bands at 10 k-points) to 53 s (bands at 15 k-points) on 16 vCPUs (Intel Xeon), summing to 2.3 min.", "Together these used 12 vCPU-hours."]}}